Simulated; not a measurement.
{"formula": "PaSeSBr", "space_group": "P3m1", "property": "spin–orbit splittings at the band edges", "method": {"name": "r²SCAN with spin–orbit coupling", "program": "dft", "known_error": "In our tests on 11 semiconductors with no atom heavier than tellurium, r²SCAN's split-off energies were typically 5% under the measured ones (in Carrier and Wei, arXiv:cond-mat/0403409), while its gaps are usually too narrow, and its spin splittings have had only one test against measurement (Sakano et al., arXiv:1205.3005)."}, "notes": ["The bands, and so the gap, were made self-consistent with spin–orbit coupling, with no atom moved.", "Coordinates of k are in the reciprocal axes of the conventional cell.", "The remaining notes are on the crystal's structure and ground state.", "Few compounds of Pa have been made, so a missing competing phase is likelier than usual.", "The gap in r²SCAN+rVV10 is typically 20 to 30% too narrow, by our tests.", "With spin–orbit coupling a gap in r²SCAN+rVV10 is usually too narrow, so it needn't be nearer the real one than the gap without."], "values": {"r²SCAN_gap_without_the_coupling_eV": 1.44, "r²SCAN_gap_with_the_coupling_eV": 1.22, "valence_top_at": "near k = (0.38, 0, 0.42)", "conduction_bottom_at": "near k = (0.42, 0.13, 0.5)", "valence_spin_splitting_meV": 12, "conduction_spin_splitting_meV": 93, "conduction_spin_splitting_coefficient_α_eV_Å": 0.28}, "structure": {"cell": {"a": 4.428, "c": 6.871}, "sites": [["Pa", "1a", 0, 0, 0], ["Se", "1b", "1/3", "2/3", 0.2014], ["S", "1c", "2/3", "1/3", 0.8991], ["Br", "1a", 0, 0, 0.5997]], "relaxed_in": "r²SCAN+rVV10", "starting_structure": "a calculated one from the Alexandria database"}, "ground_state": {"method": "r²SCAN+rVV10", "program": "dft", "energy_above_hull_meV_per_atom": 104, "magnetic_order": "none"}, "notes_on_the_results": {"notes": ["Without the coupling, neither edge is a threefold level that lies clear of the other bands, so no split-off energy is given.", "Spins at the valence edge: the band's two branches lie 12 meV apart. The edge is a valley away from the k-points at which time reversal makes them meet, so it has no linear coefficient. Of such points the band comes nearest to the edge at L, 57 meV lower, near which its branches part by 2αk, with α of 0.31 eV Å along [0 1 0], 0.15 roughly along [3 1 −1], and next to nothing at right angles to both.", "Spins at the conduction edge: the band's two branches lie 93 meV apart. The edge lies 0.181 Å⁻¹ from L, where time reversal makes them meet, and 24 meV lower than the band there. Near L they part by 2αk, with a linear coefficient α of 0.28 eV Å along [0 1 0], 0.06 roughly along [2 1 3], and next to nothing at right angles to both. The spins keep mostly to one axis, roughly along [1 0 3]. Their component along it makes up 100% of their squared length, with each direction of k weighted by its splitting squared. But the spin–orbit field that splits the branches keeps less to one axis than the spins do, since they follow it more fully along some axes than along others. The field's share, which is the largest α² over the sum of α² along α's three principal axes, is 96%, and counts as the overall share. Rashba's pattern makes up 55% of the spins' squared length, with the same weights."]}, "run_times": {"this_property": ["r²SCAN single point, 2 runs (4 atoms): 6 s (100 k-points) and 12 s (450 k-points) on 4 vCPUs (Intel Xeon).", "r²SCAN single point with band energies, 3 runs (4 atoms, 100 k-points): from 9 s (bands at 31 k-points) to 13 s (bands at 69 k-points) on 4 vCPUs (Intel Xeon), summing to 33 s.", "r²SCAN+SOC single point with band energies (4 atoms, 100 k-points, with a search for the band edges over many further k-points): 7 s on 16 vCPUs (Intel Xeon).", "Together these used 5.3 vCPU-minutes."]}}